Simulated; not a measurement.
{"material": "amorphous Ti₀.₈Al₀.₂O₁.₉ on monolayer MoSe₂", "family": "amorphous insulators on monolayer channels", "design": {"channel": "MoSe2", "host": "Ti", "guest": "Al", "share": 0.2, "nitrogen": 0}, "what": "band alignment of amorphous Ti₀.₈Al₀.₂O₁.₉ and monolayer MoSe₂, as the mean of 15 stacks", "method": "A stack is periodic, with one perfect trigonal prismatic sheet of 12 formula units between the two faces of a film of the insulator. The film was melted and quenched alone by the learned potential PET-MAD, with every mass set to 25 u, and four hydrogens on each face, which extra anions balance (two H₂O in an oxide). Restraints kept it within 21 Å, the anions apart, and each hydrogen on an anion near its face. That potential, with D3's dispersion, laid the sheet on the film and set the stack's height. Then r²SCAN+rVV10 relaxed its atoms for up to about eight steps at Γ, and r²SCAN at one other k-point lined up the sheet and the film's middle by the potentials at their atoms. The insulator's edges are medians over 6 cells of the glass alone, which PET-MAD quenched and r²SCAN relaxed. They are from PBE0 with 1/ε∞ of exact exchange, in one snapshot of PET-MAD's zero-point and 300 K vibrations. The sheet is cut from the 2H crystal, as r²SCAN+rVV10 relaxes that. Its edges are the free sheet's in HSE06, each moved as spin–orbit coupling moves r²SCAN's. The code is our DFT code, but for the crystal, the spin–orbit shifts and the glass's ε∞, which are VASP's. VASP is version 6.6.1, in our patched build r9 for the channel, and our patched build r10 for the permittivity. Stacks and cells of the glass are tested by their structures, with limits of our own, and those that fail are left out of the means. A stack fails if its film flew apart in the melt, if its film is polarised, if it holds a molecule of N₂, or if it partly crystallised. A cell of the glass fails for either of the last two reasons, and also counts as partly crystallised if neighbouring cations' bond-order vectors q₆ overlap by over 0.5 on average. One with a bond between two anions is also run in r²SCAN on 2×2×2 k-points, and fails unless it has a gap of at least 0.5 eV there. Any that fail several tests are counted under only one. The method's own check against measurements was made without these tests. A film counts as polarised if its ions' formal charges, such as −2 for O, add up to a dipole of over 15 e Å, or if its potential varies by over 1 eV with depth. That potential is r²SCAN's at the atoms, less the bulk glass's, averaged over each of six layers 3 Å deep, and without the part that the two surfaces share in the median of this design's films. In 5 of the 6 cells of the glass that count, the conduction edge passes over a different number of empty levels in the snapshot than at rest, so its shift with the vibrations is partly a change of level. PET-MAD gives forces in two ways, as the gradient of its energy and by a quicker direct prediction, which needn't agree with it. The glass alone was quenched with the gradient. The stacks, and the glasses in the method's own check against measurements, were quenched with the direct forces. The optical permittivity is from r²SCAN in VASP.", "check_against_measurements": {"summary": "This method failed its check, against 20 barriers for holes by photoemission on MoS₂ and WS₂ of one or more layers. A change of insulator was 1.31 eV off (root mean square), where 0.5 was allowed and predicting no change gives 1.28. The values were 1.0 eV off, and the worst, one each of TiO₂ and ZnO, 2.5 eV. Three changes of channel on silica were 0.95 eV off, against 0.57. Six conduction edges by internal photoemission were from 0.4 eV too low to 1.4 eV too high. These figures are from before hydrogen was tethered to the anions in the melt. The channel's gap, which the barrier for electrons subtracts, is unchecked, as are the density, the permittivity and the bonds.", "properties": {}}, "caveats": ["A stack has a gap if r²SCAN gives it over 0.3 eV at its one k-point. The others are averaged in, and the mean is unsound if they are the majority.", "By our own rule, a cell is partly crystallised if its cations' strongest Bragg peak is over half a perfect crystal's. Glassy ones have 0.15 to 0.4 of it, and some lie between.", "The hybrid's gaps of these glasses can miss those of real films by about 2 eV either way. Silica's is 9.9 eV against a measured 8.9 (Afanas'ev and Stesmans, 2000).", "The quick quench leaves defects in some films, such as molecules of water, or silicon with under four anions."], "caution": "Some of these results are doubtful; see the notes after them.", "percent_of_stacks_with_a_gap": 100.0, "channel_gap_ev": 1.799, "values": {"electron_barrier_ev": 0.21, "hole_barrier_ev": 3.018, "insulator_gap_ev": 5.027, "density_g_cm3": 3.165, "optical_permittivity": 4.156}, "standard_errors_of_sampling": {"electron_barrier_ev": 0.117, "hole_barrier_ev": 0.128, "insulator_gap_ev": 0.094, "density_g_cm3": 0.043, "optical_permittivity": 0.068}, "standard_deviation_between_stacks_ev": 0.397, "with_the_glass_edges_from": {"r2scan": {"electron_barrier_ev": -0.587, "hole_barrier_ev": 2.166}, "hse06": {"electron_barrier_ev": -0.077, "hole_barrier_ev": 2.85}, "dielectric_dependent_pbe0_at_rest": {"electron_barrier_ev": 0.29, "hole_barrier_ev": 3.2}}, "tests_of_the_structures": {"stacks": {"calculated": 16, "passed": 15, "polarised": 1}, "cells_of_the_glass": {"calculated": 6, "passed": 6}}, "estimate_for_four_sheets": {"how": "No such stack was calculated. Four free sheets' edges are placed by the potentials at their outermost sheet's atoms, in the monolayer's line-up. They are from a 6×6 k-mesh, which can widen the gap by about 0.1 eV.", "electron_barrier_ev": 0.249, "hole_barrier_ev": 3.239, "channel_gap_ev": 1.539}, "definitions": "The barrier for holes is the channel's valence edge less the insulator's, and that for electrons is the insulator's conduction edge less the channel's. By our own rule, the glass's valence edge passes over one filled level for every 20 anions, which in oxides usually puts it 0.2 to 0.7 eV under the highest, and with nitrogen can put it further. Its conduction edge passes over up to as many empty levels that are spread over fewer than ten atoms.", "notes_on_the_results": {"caveats": ["The barriers rest on the dipoles of the film's faces, which the potential and the assumed amount of hydrogen set, and the standard errors leave that out. The potential feels no long-range field, and nothing keeps a film unpolarised. So a stack's barriers are for the film's middle, between faces whose own can differ by up to 1 eV in the stacks that count. An insulator that is grown on a sheet may meet it quite differently, and its screening of the sheet's gap isn't included."]}, "run_times": ["r²SCAN and HSE06 on the channel in our DFT code, 2 runs (3 to 12 atoms): 10 to 58 s each on 16 vCPUs (AMD EPYC).", "melt and quench of the film with PET-MAD, 16 runs (128 atoms): 1,087 to 7,118 s each on 4 vCPUs (AMD EPYC, Intel Xeon).", "relaxation of the sheet on the film with PET-MAD and D3, 16 runs (164 atoms): 238 to 1,160 s each on 4 vCPUs (AMD EPYC, Intel Xeon).", "r²SCAN+rVV10 relaxation of the stack in our DFT code, 16 runs (164 atoms): 81 to 197 s each on 16 vCPUs (AMD EPYC, Intel Xeon).", "melt, quench and vibrations of the glass with PET-MAD, on its energy's gradient, 6 runs (116 atoms): 3,878 to 4,154 s each on 4 vCPUs (AMD EPYC).", "r²SCAN relaxation of the glass in our DFT code, 6 runs (116 atoms): 166 to 371 s each on 16 vCPUs (AMD EPYC).", "levels of the glass in our DFT code, once with HSE06 and twice with dielectric-dependent PBE0, 6 runs (116 atoms): 384 to 989 s each on 16 vCPUs (AMD EPYC, Intel Xeon)."]}